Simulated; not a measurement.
{"formula": "Ti12MoSn3", "space_group": "Pmmm", "property": "relaxed structure and formation energy", "method": {"name": "r²SCAN", "program": "dft", "known_error": "On alloys and other crystals with few anions or none in our tests, it missed measured formation enthalpies by 0.05 eV per atom and volumes by 1.5% on average. Its competing phases and elements may have used any of our builds. Put on one zero, their energies agreed within 0.13 meV per atom in nine of ten, but about one magnetic run in fifty ended in another state."}, "notes": ["A learned potential took the relaxation's first steps, and DFT finished it. No distortion of lower symmetry was looked for, except any that an order of spins or orbitals brings, so the crystal may be unstable against one.", "The values with spin–orbit coupling rest on a further run, with no atom moved and the spins started along c. All the others leave it out.", "The hull is built from a list of measured and predicted phases of these elements, in the same method. Most of those were relaxed by a learned potential and then loosely by DFT, which in a few left the potential's cell as it was.", "In our tests the cohesive energies of 22 transition metals missed by 0.4 eV per atom on average, and a compound carries its elements' errors in proportion.", "The states at the Fermi level are averaged over about 0.1 eV.", "A label such as Ti1 counts that element's sites, in the structure's order.", "The formation energy is relative to ω-Ti (lower in r²SCAN than its usual form), bcc Mo and grey Sn.", "Our list of phases has no other structure of this formula, so none was compared.", "r²SCAN puts grey tin, the reference for Sn, about 0.1 eV per atom too far below white tin, the metal (against the real difference in Mehl et al., arXiv:2010.07168). So a metal's formation energy can be about 0.1 eV too high for each Sn atom, as our fit to measured intermetallics also finds, with a wide scatter. That changes its energy above the hull only where elemental Sn is a competing phase.", "r²SCAN can give a metal moments that are too large, or that the real one lacks, and can choose the wrong order."], "caution": "Some of these results are doubtful; see the notes after them.", "values": {"formation_energy_eV_per_atom": -0.247, "energy_above_hull_meV_per_atom": 27, "cohesive_energy_eV_per_atom": 4.72, "band_gap_eV": 0.0, "states_at_fermi_level_per_eV_per_atom": 0.72, "unenhanced_sommerfeld_coefficient_mJ_per_K2_per_mol_of_atoms": 1.7, "density_g_per_cm3": 6.01, "volume_Å3_per_atom": 17.73, "magnetic_order": "antiferromagnetic", "kind_of_order_is_decided_in_this_method": false, "net_moment_μB_per_formula_unit": 0.0, "formation_energy_with_spin_orbit_eV_per_atom": -0.248, "band_gap_with_spin_orbit_eV": 0.0, "states_at_fermi_level_with_spin_orbit_per_eV_per_atom": 0.72, "dimensions_of_bonding": 3, "is_polar": false, "nearest_neighbours_Å": {"Ti–Ti": 2.49, "Ti–Mo": 2.72, "Ti–Sn": 2.87}, "neighbours": {"Ti1": "10 Ti (2 at 2.58 to 2.68 and 8 at 3.01 to 3.21 Å), 2 Sn at 2.90 Å and 2 Mo at 2.93 Å", "Ti2 and Ti4": "10 Ti (2 at 2.53 to 2.63 and 8 at 3.20 to 3.32 Å) and 4 Sn at 2.87 to 2.94 Å", "Ti3": "10 Ti (2 at 2.49 to 2.61 and 8 at 3.15 to 3.21 Å), 2 Mo at 2.91 Å and 2 Sn at 2.95 Å", "Ti5": "10 Ti (2 at 2.62 to 2.65 and 8 at 3.01 to 3.32 Å), 1 Mo at 2.72 Å and 3 Sn (2 at 2.95 and 1 at 3.04 Å)", "Mo": "12 Ti (4 at 2.72, 4 at 2.91 and 4 at 2.93 Å) [icosahedron]", "Sn1": "12 Ti (4 at 2.92, 4 at 2.94 and 4 at 3.04 Å) [distorted icosahedron]", "Sn2": "12 Ti at 2.87 to 2.95 Å [icosahedron]"}, "lowest_mixture_of_other_formulas": [{"formula": "Ti3Sn", "space_group": "Pm-3n", "share_of_atoms": 0.75, "formation_energy_eV_per_atom": -0.344, "structure_is_by_analogy": true}, {"formula": "Ti2Mo", "space_group": "C2/m", "share_of_atoms": 0.188, "formation_energy_eV_per_atom": -0.087, "structure_is_by_analogy": true}, {"formula": "Ti", "share_of_atoms": 0.062}], "energy_above_that_mixture_meV_per_atom": 27}, "structure": {"cell": {"a": 5.264, "b": 5.258, "c": 10.247}, "sites": [["Ti", "2m", 0, 0.255, 0], ["Ti", "2n", 0, 0.2501, 0.5], ["Ti", "2s", 0.5, 0, 0.1214], ["Ti", "2s", 0.5, 0, 0.3765], ["Ti", "4x", 0.2514, 0.5, 0.2322], ["Mo", "1f", 0.5, 0.5, 0], ["Sn", "1h", 0.5, 0.5, 0.5], ["Sn", "2q", 0, 0, 0.2506]], "relaxed_in": "r²SCAN", "before_relaxation": {"source": "a calculated one from the Alexandria database", "space_group": "Pmmm", "cell": {"a": 5.239, "b": 5.24, "c": 10.281}, "sites": [["Ti", "2m", 0, 0.2571, 0], ["Ti", "2n", 0, 0.2503, 0.5], ["Ti", "2s", 0.5, 0, 0.1228], ["Ti", "2s", 0.5, 0, 0.3781], ["Ti", "4x", 0.2526, 0.5, 0.2354], ["Mo", "1f", 0.5, 0.5, 0], ["Sn", "1h", 0.5, 0.5, 0.5], ["Sn", "2q", 0, 0, 0.2505]]}}, "notes_on_the_results": {"notes": ["The magnetic order is undecided, since the lowest states are too close to rank with confidence."]}, "run_times": {"relaxation_and_ground_state": ["The learned potential PET-MAD, first guess at the structure, which DFT may not use (16 atoms): 10 s on 4 vCPUs (Intel Xeon).", "r²SCAN single point (16 atoms, 36 k-points, spin-polarised): 6.0 min on 4 vCPUs (AMD EPYC).", "r²SCAN single point, 14 runs (spin-polarised, light settings): from 35 s (16 atoms, 180 k-points) to 4.7 min (32 atoms, 90 k-points) on 16 vCPUs, summing to 34 min.", "r²SCAN relaxation, 2 runs (spin-polarised): 45 s (16 atoms, 144 k-points, 6 steps) and 66 s (32 atoms, 64 k-points, 5 steps) on 16 vCPUs (AMD EPYC).", "r²SCAN single point (16 atoms, 180 k-points, light settings): 17 s on 4 vCPUs (AMD EPYC).", "r²SCAN single point, 44 runs (spin-polarised): from 14 s (16 atoms, 180 k-points, light settings) to 77 s (32 atoms, 80 k-points, light settings) on 16 vCPUs, summing to 26 min.", "r²SCAN single point with band energies (32 atoms, 160 k-points, bands at 118 k-points, spin-polarised): 2.6 min on 16 vCPUs (AMD EPYC).", "r²SCAN single point with density of states (32 atoms, 36 k-points, 288-point k-mesh for the density of states, spin-polarised): 52 s on 16 vCPUs (AMD EPYC).", "r²SCAN+SOC single point with density of states (32 atoms, 36 k-points, 288-point k-mesh for the density of states): 4.7 min on 16 vCPUs (AMD EPYC).", "Together these used 19 vCPU-hours."]}}